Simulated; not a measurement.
{"formula": "VIrCuGa", "space_group": "F-43m", "property": "band gap", "method": {"name": "HSE06, without phonons or spin–orbit coupling, but for the values that name the coupling", "program": "dft", "known_error": "In our tests on nine compounds of Pd, Pt or Ir without moments, none an oxide, fluoride or chloride, HSE06 missed the measured gap by 0.3 eV on average, either way."}, "notes": ["In our tests on eight semiconductors of Ru or Ir, HSE06's gaps were 0.3 eV wider than measured on average, and r²SCAN's were the nearer in six.", "The change that spin–orbit coupling makes to the gap is from HSE06 made self-consistent with it."], "values": {"band_gap_eV": 0.82, "gap_type": "indirect", "valence_top_at": "L", "conduction_bottom_at": "X", "least_direct_gap_eV": 1.12, "least_direct_gap_at": "W", "band_gap_with_spin_orbit_eV": 0.77, "least_direct_gap_with_spin_orbit_eV": 0.97}, "structure": {"cell": {"a": 5.973}, "sites": [["V", "4a", 0, 0, 0], ["Ir", "4c", 0.25, 0.25, 0.25], ["Cu", "4d", 0.75, 0.75, 0.75], ["Ga", "4b", 0.5, 0.5, 0.5]], "relaxed_in": "r²SCAN", "starting_structure": "a calculated one from the Alexandria database"}, "ground_state": {"method": "r²SCAN", "program": "dft", "energy_above_hull_meV_per_atom": 74, "band_gap_eV": 0.1, "band_gap_with_spin_orbit_eV": 0.06, "magnetic_order": "none"}, "run_times": {"this_property": ["HSE06 single point with band energies (4 atoms, 7×7×7 k-mesh, bands at 5 k-points): 17 s on 16 vCPUs (AMD EPYC).", "HSE06 single point (4 atoms, 4×4×4 k-mesh): 7 s on 16 vCPUs (Intel Xeon).", "HSE06+SOC single point (4 atoms, 4×4×4 k-mesh): 12 s on 16 vCPUs (AMD EPYC).", "Together these used 9.6 vCPU-minutes."]}}